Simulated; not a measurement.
{"formula": "In4GeSb2Te", "space_group": "I-42m", "property": "dielectric response", "method": {"name": "r²SCAN perturbation theory for the field, and r²SCAN+rVV10 finite displacements for the vibrations, at 0 K", "program": "dft", "known_error": "In our tests against measurements, in r²SCAN, electronic permittivities were typically 5% off (81 crystals)."}, "notes": ["The remaining notes are on the crystal's structure and ground state.", "Without spin–orbit coupling, a narrow gap in r²SCAN+rVV10 of a compound of Sb, Te, Hg or Tl can be too wide as well as too narrow.", "With spin–orbit coupling a gap in r²SCAN+rVV10 is usually too narrow, so it needn't be nearer the real one than the gap without."], "caution": "Some of these results are doubtful; see the notes after them.", "structure": {"cell": {"a": 6.442, "c": 12.903}, "sites": [["In", "8i", 0.2283, 0.2283, 0.1225], ["Ge", "2a", 0, 0, 0], ["Sb", "4d", 0, 0.5, 0.25], ["Te", "2b", 0, 0, 0.5]], "relaxed_in": "r²SCAN+rVV10", "starting_structure": "a calculated one from the Materials Project"}, "values": {"static_permittivity": null, "electronic_permittivity": null, "ionic_permittivity": null, "refractive_index": null, "principal_refractive_indices": null, "birefringence": null, "reflectance_below_the_gap": null, "electronic_polarisability_Å3_per_formula_unit": null, "static_permittivity_tensor": null, "electronic_permittivity_tensor": null, "born_charges_e": null, "infrared_active_frequencies_cm-1": null, "permittivity_that_each_adds": null, "other_optical_frequencies_cm-1": null, "highest_polar_longitudinal_frequency_cm-1": null}, "ground_state": {"method": "r²SCAN+rVV10", "program": "dft", "energy_above_hull_meV_per_atom": 6, "magnetic_order": "none"}, "notes_on_the_results": {"notes": ["The numbers that follow are only as calculated, and are too unsure to count as results. In r²SCAN+rVV10 the least direct gap is only 0.14 eV, which is too small for us to rely on the response to a field.", "Electronic permittivity ε∞, with the ions held: 15.55 in the plane of a and b and 15.07 along c, with a mean of 15.39. Well below the gap and above the vibrations, the mean gives a refractive index of 3.923, and the birefringence is 0.061, with the lower index for a field along c. The least direct gap is only 0.14 eV in r²SCAN, whose gaps are usually too narrow, so the electronic permittivity and the figures that follow from it may be too large. In our tests r²SCAN's ε∞ was 7% above measurement in GaAs, but 29% in Cu₂O, whose band edge has d states.", "Born charges in e, as means over directions: In +2.28, Ge −1.24 (principal values −1.41, −1.41 and −0.90), Sb −2.29, Te −3.30 (principal values −3.48, −3.48 and −2.94).", "Static permittivity, with the ions free and the cell held: 18.5 in the plane of a and b and 17.8 along c, with a mean of 18.3. Of the 2.86 that the ions add to the mean permittivity, 0.86 comes from the vibration at 122 cm⁻¹ (kinetic energy 63% Te, 17% In and 13% Sb), 0.73 from that at 176 cm⁻¹ (53% Sb and 47% In) and 0.46 from that at 159 cm⁻¹ (65% Sb and 26% In). The polar vibrations' mean frequency, weighted by what each adds and taken over inverse squares, is 145 cm⁻¹. That leaves out those under 122 cm⁻¹, which together add only 0.09.", "Optical vibrations at Γ, without the longitudinal shift, in cm⁻¹: 38* (×2), 54* (×2), 60, 65*, 122* (×2), 123*, 124, 136, 155* (×2), 159*, 160, 174, 176* (×2), 221* (×2), 232*. Those marked * are infrared-active. The lowest optical vibration's kinetic energy is 62% In, 20% Sb and 13% Te, and the highest one's 66% Ge and 32% In. With the field that a long polar wave brings, the highest frequency in any direction is 235 cm⁻¹.", "Spin–orbit coupling closes the gap in r²SCAN+rVV10, so these values, which leave it out, may be far off."]}, "run_times": {"this_property": ["r²SCAN+rVV10 finite-difference Γ-point phonons with their ground state (8 atoms, 147 k-points): 58 s on 16 vCPUs (AMD EPYC).", "r²SCAN DFPT permittivity and Born charges with their ground state (8 atoms, 147 k-points, 8×8×8 k-mesh for the density and further k-points of its own for the field's response): 64 s on 16 vCPUs (AMD EPYC).", "Together these used 33 vCPU-minutes."]}}